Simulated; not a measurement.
{"formula": "LaH2Br", "space_group": "R-3m", "property": "band gap", "method": {"name": "HSE06, without phonons or spin–orbit coupling, but for the values that name the coupling", "program": "dft", "known_error": "In our tests on 150 semiconductors to which it gave 1 to 4 eV, HSE06 missed the measured gap by 0.3 eV on average, and was up to about 1 eV too narrow in ionic ones."}, "notes": ["HSE06's band edges were sought on its k-mesh, at points where the ground state's bands lie at or near their edges, and where its own levels pointed to a narrower gap. So a place that symmetry doesn't fix is usually taken from those bands, and is only rough.", "Coordinates of k are in the reciprocal axes of the conventional cell."], "values": {"band_gap_eV": 3.16, "gap_type": "indirect", "valence_top_at": "zone-boundary point k = (0, 0, 1.5)", "conduction_bottom_at": "near k = (0.31, 0.33, 1.22)", "least_direct_gap_eV": 3.5, "least_direct_gap_at": "zone-boundary point k = (0, 0, 1.5)", "band_gap_with_spin_orbit_eV": 3.16}, "structure": {"cell": {"a": 4.034, "c": 31.634}, "sites": [["La", "6c", 0, 0, 0.1118], ["H", "6c", 0, 0, 0.1882], ["H", "6c", 0, 0, 0.4526], ["Br", "6c", 0, 0, 0.2843]], "relaxed_in": "r²SCAN+rVV10", "starting_structure": "a calculated one, made by putting other elements into a structure from the Materials Project or the Crystallography Open Database and relaxing it with the learned potential PET-OMat"}, "ground_state": {"method": "r²SCAN+rVV10", "program": "dft", "energy_above_hull_meV_per_atom": 0, "band_gap_eV": 2.63, "magnetic_order": "none"}, "notes_on_the_results": {"notes": ["Spin–orbit coupling doesn't change the gap in r²SCAN on this structure, and so is taken not to change HSE06's."]}, "run_times": {"this_property": ["HSE06 single point with band energies (8 atoms, 100 k-points, bands at 3 k-points): 19 s on 16 vCPUs (Intel Xeon).", "r²SCAN single point, 2 runs (8 atoms): 5 s (100 k-points) and 6 s (338 k-points) on 4 vCPUs (Intel Xeon).", "r²SCAN single point with band energies, 2 runs (8 atoms, 100 k-points): 4 s (bands at 20 k-points) and 11 s (bands at 60 k-points) on 4 vCPUs (Intel Xeon).", "r²SCAN+SOC single point with band energies (8 atoms, 100 k-points, with a search for the band edges over many further k-points): 12 s on 16 vCPUs (Intel Xeon).", "Together these used 10 vCPU-minutes.", "Of these, the runs added for a study of the band edges with spin–orbit coupling (methods run: r²SCAN, r²SCAN+SOC) used 4.9 vCPU-minutes.", "A calculation may also rest on runs that weren't added for it."]}}